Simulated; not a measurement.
{"film": "amorphous In–Ga–Zn oxide (In:Ga:Zn = 2:1:1)", "defect": "one added H", "method": "Plane-wave PAW DFT in VASP 6.6.1, with the potentials In_d, Ga_d_GW, Zn, O and H, at 450 eV, in a periodic amorphous cell of about 72 metal atoms, made self-consistent at the one k-point (¼, ¼, ¼). Each run begins with a rough one in PBEsol, which in a charged cell gives a BRMIX warning, as it starts from neutral atoms. Every run is a single point at a structure that r²SCAN relaxed in our DFT code, in a cell that a learned potential had quenched. A defect's structure is a minimum from a search about one site. It needn't be the lowest there, nor its charge the stable one. The cell has one defect for about 100 O, and a uniform background cancels any charge. Its O are matched to the perfect film's by the least movement, which also names any vacant site, and a distance from the defect is from the nearest of that site and its H. r²SCAN and LAK are meta-GGAs, and HSE06 is a screened hybrid. A shift is a core electron's binding energy, as XPS sees it, less its element's mean in the perfect cell. An initial-state shift has no hole, and is that of the depth of r²SCAN's 1s level, for the metals too. A shift with the hole comes from the cost in total energy of taking an electron from one atom's O 1s, In 3d, Ga 2p or Zn 2p shell and out of the cell, while the valence electrons relax, without spin, and the atoms and the other core electrons are held. That cost less the 1s level's depth is set against its mean over eight O, or two atoms of that metal, drawn at random from the perfect cell, and the difference is added to the initial-state shift. A defect's cell is aligned with the perfect one on the levels of the half of the atoms that lie furthest from the defect. The atoms described are any hydroxyl's O, the nearest metal to any H on metal and, where electrons are trapped, the nearby metal or pair of metals whose spheres gain most s electrons in r²SCAN. Beside an H, those must also match the metals that hold the electrons in our DFT code. If that leaves no O or no metal, the most changed one is added, which is that within 4 Å whose 1s level the defect moves most, up or down. In, Ga and Zn count as bonded to O within 2.65, 2.35 and 2.5 Å, and to H within 2.45, 2.2 and 2.25, and H to O within 1.3.", "film's_making": "The film is modelled by 8 cubic, periodic and stoichiometric cells of 171 atoms, with no surface and no hydrogen of their own. A learned potential cooled each from a melt, at 10 K/ps from 1,900 to 700 K, at no pressure. r²SCAN relaxed the cells to zero pressure, though a cube keeps a shear stress of about 1 GPa, and aged them: it put a vacancy (neutral, and +2) or a proton at each O, or a hydride beside each metal atom, relaxed, undid that and relaxed again, and kept any form that was over 0.04 eV lower with no O–O or metal–metal bond. A wider search can still find lower ones. A sputtered or ALD film isn't made so, and its structure may differ.", "known_errors": "An initial-state shift can have the wrong sign beside a defect: in our first 450 or so defects, r²SCAN's hole added 0.4 to 1.0 eV at a hydroxyl, and took 0.3 to 1.0 eV from a metal with trapped electrons, 0.2 ± 0.1 from a hydride's metal and 0.1 ± 0.2 from an O beside a vacancy. Beside a charged defect that was alone, with no free carriers, the shifts would be roughly 0.2 eV higher for each positive charge and lower for each negative one, which can be 100% of them, and that isn't added. The few drawn atoms leave the zero of the shifts with a hole unsure by about 0.04 eV, or 8% of a shift of 0.5 eV. In five defects' cells, a cutoff of 600 eV or four k-points moved r²SCAN's shifts by at most 0.01 eV, or 2% of their mean size. Between gases, such shifts were within about 5% of those of PySCF with all electrons, though each metal had only two or three gases. No larger cell was tried, and no second code has repeated a film.", "lab_check": "Against hydroxyls' measured O 1s shifts in eight crystalline hydroxides and oxyhydroxides, r²SCAN's were 14% (0.16 eV) off on average, mostly too small, which passes our bar of 25%. LAK's and HSE06's were 12% off. In amorphous InGaZnO₄, ZnGa₂O₄ and ZnAl₂O₄, seven separations of O 1s from a metal's line, less the same in that metal's own oxide, were 92% (0.23 eV) off in r²SCAN, which misses that bar, though the sources themselves scatter by 0.1 to 0.3 eV. The shifts of metal–metal bonds in GaSe and InSe had the right sign and were 33% too small, but are too few for a test. No shift at a vacancy or a hydride was checked.", "series": "XPS shifts: added H atoms in amorphous In–Ga–Zn oxide (In:Ga:Zn = 2:1:1)", "cell": {"name": "cell 5, site 92", "atoms_with_no_defect": "In36 Ga18 Zn18 O99", "side_Å": 13.19, "film's_density_g/cm³": 6.1}, "charge": "−1", "hydrogen_is": "a hydroxyl", "atoms_within_4_Å_of_the_defect_or_described_below,_by_their_numbers_in_this_cell,_xyz_in_Å": "H 171: 0.00 0.00 0.00; O 119: -0.57 0.59 0.65; O 92: 0.65 -0.94 -0.89; Ga 41: -2.27 0.67 -0.42; O 110: 1.81 -1.00 1.65; In 12: 0.58 -2.53 0.60; O 89: 1.40 2.13 -0.80; In 9: 0.27 -0.01 2.70; In 31: 1.69 0.60 -2.09; In 30: 0.27 2.60 0.90; O 82: -1.77 0.13 -2.21; O 100: -0.72 -1.85 2.19; In 8: -0.45 -1.76 -2.43; O 72: -3.03 -0.84 0.26; O 121: -1.23 -3.12 -0.95; O 165: -0.18 2.12 2.91; In 32: -2.75 -1.26 2.28; Ga 45: 3.50 -0.46 1.42; O 81: 1.11 -0.67 -3.65; O 169: 3.43 -0.50 -1.80; Zn 65: -2.70 2.97 -0.58", "about_this_form": ["Its H is bonded as at charge +1, and metals nearby trap the two further electrons. Except in Ga-rich films with no In, such forms nearly always lie over their site's form at +1 in HSE06, even with the Fermi level at the conduction edge."], "atoms": [{"line": "O 1s of atom 119", "is": "a hydroxyl's O", "neighbours_(and_how_many_O_each_metal_has)": "Ga at 2.02 Å (3 O), In at 2.19 Å (5 O), In at 2.29 Å (7 O); H at 1.043 Å", "from_the_defect_Å": 1.04, "in_the_perfect_film": "Ga at 1.79 Å (4 O), Zn at 1.91 Å (4 O), In at 2.15 Å (5 O)", "moved_from_there_Å": 1.58, "initial-state_shift_in_r²SCAN_eV": 0.29, "of_which_the_change_from_the_perfect_film_eV": 0.56, "shift_with_the_hole_eV": {"r²SCAN": 0.6, "LAK": 0.67, "HSE06": 0.56}}, {"line": "Ga 2p of atom 41", "is": "a metal with a share of the trapped electrons", "neighbours": "O at 1.82, 1.94 and 2.02 Å; nearest metal Zn at 2.34 Å", "from_the_defect_Å": 2.41, "in_the_perfect_film": "O at 1.79, 1.81, 1.84 and 1.90 Å; nearest metal In at 3.11 Å", "moved_from_there_Å": 0.86, "s_electrons_gained_in_r²SCAN": 0.13, "initial-state_shift_in_r²SCAN_eV": -0.17, "of_which_the_change_from_the_perfect_film_eV": 0.05, "shift_with_the_hole_eV": {"r²SCAN": -0.57, "LAK": -0.59, "HSE06": -0.62}}, {"line": "Zn 2p of atom 65", "is": "a metal with a share of the trapped electrons", "neighbours": "O at 1.92, 2.00 and 2.18 Å; nearest metal Ga at 2.34 Å", "from_the_defect_Å": 4.05, "in_the_perfect_film": "O at 1.91, 1.91, 1.95 and 2.13 Å; nearest metal Ga at 2.94 Å", "moved_from_there_Å": 0.36, "s_electrons_gained_in_r²SCAN": 0.09, "initial-state_shift_in_r²SCAN_eV": 0.52, "of_which_the_change_from_the_perfect_film_eV": 0.57, "shift_with_the_hole_eV": {"r²SCAN": -0.05, "LAK": -0.1, "HSE06": -0.14}}], "other_atoms_within_4_Å": {"columns": "the atom (and its neighbours), its distance from the defect in Å, its initial-state shift in r²SCAN, and the change in that from the perfect film, in eV", "rows": ["O 92 (In3, was In3Ga) 1.45 -0.50 -0.93", "O 110 (In2Ga) 2.65 -0.29 -0.30", "In 12 (6 O) 2.66 -0.39 -0.15", "O 89 (In3) 2.67 -0.65 -0.13", "In 9 (7 O, was 6 O) 2.71 -0.05 -0.15", "In 31 (5 O) 2.75 -0.40 -0.19", "In 30 (5 O) 2.76 -0.34 0.30", "O 82 (InGa2) 2.84 0.05 -0.10", "O 100 (In4) 2.96 -0.35 -0.29", "In 8 (6 O, was 5 O) 3.03 -0.33 -0.47", "O 72 (In2Ga) 3.15 -0.31 -0.16", "O 121 (In4) 3.49 0.16 -0.20", "O 165 (In3Zn, was In2Zn) 3.61 -0.31 -0.09", "In 32 (5 O) 3.79 -0.24 -0.10", "Ga 45 (4 O) 3.81 0.13 -0.06", "O 81 (In4) 3.87 0.11 -0.29", "O 169 (In2Ga) 3.90 -0.14 -0.06"]}, "initial-state_shifts_in_r²SCAN_of_the_cell's_98_O_other_than_a_hydroxyl's": {"mean_change_from_the_perfect_film_of_the_10_within_4_Å_eV": -0.26, "greatest_eV": {"here": 0.7, "at_the_same_sites_in_the_perfect_film": 0.77}, "number_over_+0.8_eV": {"here": 0, "at_the_same_sites_in_the_perfect_film": 0}}, "rough_addition_to_the_shifts_beside_the_defect_if_it_were_alone,_with_no_background_or_free_carriers,_as_a_point_charge_in_the_film's_calculated_static_permittivity_eV": -0.19, "mean_seconds_for_one_hole_on_16_vCPUs,_with_the_last_two_starting_from_r²SCAN's_orbitals": {"the start in PBEsol": 286, "r²SCAN": 496, "LAK": 585, "HSE06": 2701}, "run_times": ["r²SCAN ground state, with core levels and field gradients, in VASP, 2 runs (171 to 172 atoms): 691 to 950 s each on 16 vCPUs (AMD EPYC, Intel Xeon).", "single points with a core hole in r²SCAN, then LAK, then HSE06, in VASP, 3 runs (172 atoms): 2,910 to 5,128 s each on 16 vCPUs (AMD EPYC).", "LAK ground state, with core levels and field gradients, in VASP (172 atoms): 1,103 s on 16 vCPUs (AMD EPYC).", "HSE06 ground state, with core levels and field gradients, in VASP (172 atoms): 3,499 s on 16 vCPUs (AMD EPYC)."]}